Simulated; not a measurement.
{"formula": "C13H19NO", "space_group": "Cc", "property": "band gap", "method": {"name": "HSE06, without phonons or spin–orbit coupling, but for the values that name the coupling", "program": "dft", "known_error": "In our tests on crystals of molecules or rare-gas atoms, HSE06's gap was 2 to 4.6 eV narrower than our G₀W₀'s and 3.8 narrower than one measured band gap, though 0.3 above one edge of absorption."}, "values": {"band_gap_eV": 5.73, "gap_type": "direct", "valence_top_at": "Γ", "conduction_bottom_at": "Γ", "least_direct_gap_eV": 5.73, "band_gap_with_spin_orbit_eV": 5.73}, "structure": {"cell": {"a": 11.945, "b": 10.912, "c": 8.433, "beta": 94.37}, "sites": [["C", "4a", 0, 0.0484, 0], ["C", "4a", 0.0192, 0.2713, 0.0731], ["C", "4a", 0.0624, 0.1437, 0.1069], ["C", "4a", 0.0872, 0.3645, 0.0449], ["C", "4a", 0.1663, 0.299, 0.6379], ["C", "4a", 0.202, 0.3018, 0.4689], ["C", "4a", 0.2206, 0.1902, 0.7258], ["C", "4a", 0.331, 0.3104, 0.4648], ["C", "4a", 0.3492, 0.1967, 0.7376], ["C", "4a", 0.3551, 0.2864, 0.3001], ["C", "4a", 0.3737, 0.4402, 0.509], ["C", "4a", 0.3934, 0.2096, 0.5698], ["C", "4a", 0.397, 0.0807, 0.817], ["H", "4a", 0.0208, 0.0606, 0.8765], ["H", "4a", 0.0265, 0.0442, 0.5352], ["H", "4a", 0.0487, 0.1212, 0.2303], ["H", "4a", 0.0545, 0.4559, 0.0211], ["H", "4a", 0.0748, 0.2924, 0.635], ["H", "4a", 0.1528, 0.1408, 0.0942], ["H", "4a", 0.1774, 0.3522, 0.047], ["H", "4a", 0.1647, 0.3787, 0.4007], ["H", "4a", 0.1723, 0.2181, 0.4075], ["H", "4a", 0.19, 0.3838, 0.7013], ["H", "4a", 0.1938, 0.1845, 0.8466], ["H", "4a", 0.194, 0.105, 0.6649], ["H", "4a", 0.3297, 0.5064, 0.4296], ["H", "4a", 0.352, 0.4589, 0.63], ["H", "4a", 0.3778, 0.2824, 0.9416], ["H", "4a", 0.368, 0.0746, 0.9367], ["H", "4a", 0.3697, -0.0016, 0.7509], ["H", "4a", 0.3738, 0.1217, 0.5118], ["H", "4a", 0.4884, 0.0832, 0.8264], ["O", "4a", 0.386, 0.3008, 0.83], ["N", "4a", 0.3699, 0.267, 0.1687]], "relaxed_in": "r²SCAN+rVV10", "starting_structure": "a measured one from the Crystallography Open Database"}, "ground_state": {"method": "r²SCAN+rVV10", "program": "dft", "energy_above_hull_meV_per_atom": 133, "band_gap_eV": 4.75, "magnetic_order": "none"}, "notes_on_the_results": {"notes": ["Spin–orbit coupling doesn't change the gap in r²SCAN on this structure, and so is taken not to change HSE06's.", "The remaining notes are on the crystal's structure and ground state.", "Its volume ends 7% smaller than in the measured structure from which it began. The calculation leaves out thermal and zero-point expansion."]}, "run_times": {"this_property": ["HSE06 single point with band energies (68 atoms, 12 k-points, bands at 3 k-points): 37 s on 16 vCPUs (AMD EPYC).", "r²SCAN single point, 2 runs (68 atoms): 10 s (24 k-points) and 18 s (75 k-points) on 16 vCPUs.", "r²SCAN single point with band energies, 2 runs (68 atoms, 24 k-points): 13 s (bands at 5 k-points) and 32 s (bands at 52 k-points) on 16 vCPUs (AMD EPYC).", "r²SCAN+SOC single point with band energies (68 atoms, 24 k-points, with a search for the band edges over many further k-points): 1.7 min on 16 vCPUs (Intel Xeon).", "Together these used 57 vCPU-minutes.", "Of these, the runs added for a study of the band edges with spin–orbit coupling (methods run: r²SCAN, r²SCAN+SOC) used 47 vCPU-minutes.", "A calculation may also rest on runs that weren't added for it."]}}